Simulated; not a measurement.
{"formula": "W2MoB", "space_group": "Cmcm", "property": "Bader charges", "method": {"name": "r²SCAN, with Bader's analysis of the density", "program": "our DFT code", "known_error": "In our tests on over 100 crystals, our DFT code's and VASP's mean charges of an element differed by 0.01 e in the median, and by about 0.3 e at most, in perchlorates, where our DFT code's match a calculation with all the electrons."}, "notes": ["A Bader charge is not an oxidation state: in a salt it's usually smaller, and in an alloy it also counts how the atoms share the space.", "Our own script averages the atoms' charges, and gives any maximum of the density on a bond between two like atoms of a non-metal or metalloid to those atoms.", "Electrons between the atoms, as in an electride, count as an atom's unless the density has a maximum there.", "The values leave out spin–orbit coupling."], "structure": {"cell": {"a": 3.136, "b": 9.236, "c": 7.323}, "sites": [["W", "8f", 0, 0.1444, 0.0573], ["Mo", "4c", 0, 0.4408, 0.25], ["B", "4c", 0, 0.7444, 0.25]], "relaxed_in": "r²SCAN", "starting_structure": "a calculated one from the Alexandria database"}, "values": {"mean_charges_e": {"W": 0.32, "Mo": 0.48, "B": -1.11}, "mean_basin_volumes_Å3": {"W": 14.7, "Mo": 14.2, "B": 9.4}}, "ground_state": {"method": "r²SCAN", "program": "our DFT code", "energy_above_hull_meV_per_atom": 112, "magnetic_order": "none"}, "run_times": {"this_property": ["Our DFT code, r²SCAN single point with Bader charges (8 atoms, 800 k-points): 34 s on 4 vCPUs (Intel Xeon)."]}}